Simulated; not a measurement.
{"formula": "BN", "space_group": "P6_3/mmc", "property": "point defect", "of": {"defect": "interstitial N"}, "method": {"name": "r²SCAN+rVV10 supercell at one k-point, searched from several starting structures in PBEsol, corrected for its size, and set against HSE06's band edges, with the energies of the states that are stable or nearly so from a larger supercell of 200 atoms", "program": "VASP 6.6.1, with our DFT code for the band edges and the permittivity, and pydefect 0.10.1 for the correction", "known_error": "This sort of defect wasn't checked systematically, but donors' levels deeper than 0.1 eV were 0.4 eV from measured ones on average, and anion vacancies' 0.6 eV; formation energies were 0.5 eV off for Schottky and Frenkel pairs, nearly all in halides, and a like calculation of neutral oxygen vacancies was 0.8 eV off; those tests had no larger supercell."}, "notes": ["Charges from +1 to −3 were calculated, in a supercell of 96 atoms whose images lie 9.9 Å apart. There, at one mean-value k-point, away from Γ, VASP relaxed 14 defect structures with PBEsol, and then, with r²SCAN+rVV10, the best at each charge that the defect held. A relaxation stops, often at its first step in the second functional, once it is predicted to gain under 4 meV more in the first or 8 meV in the second, and that gain is counted. One that runs out of steps may have up to 50 meV left. The size correction (after Kumagai and Oba) uses a static permittivity of 3.2 to 6.3 by axis.", "The remaining notes are on the crystal's structure and ground state.", "The gap in r²SCAN+rVV10 is typically 20 to 30% too narrow, by our tests."], "values": {"host_band_gap_eV": 5.52, "stable_charges": [1, 0, -1, -3], "transition_levels": [{"charges": "+1/0", "above_valence_band_eV": 0.59, "below_conduction_band_eV": 4.93}, {"charges": "0/-1", "above_valence_band_eV": 2.11, "below_conduction_band_eV": 3.41}, {"charges": "-1/-3", "above_valence_band_eV": 3.58, "below_conduction_band_eV": 1.94}], "formation_energy_with_fermi_level_at_valence_band_top_eV": {"+1": 5.54, "0": 6.12, "-1": 8.23, "-3": 15.38}, "formation_energy_with_fermi_level_in_mid_gap_eV": 5.47, "growth_for_these_energies": {"favours_the_defect": "most", "chemical_potentials_from_elements_at_0_K_eV": {"N": -1.03}, "in_equilibrium_with": ["N₂ gas at 1000 K and 1 bar"]}, "opposite_growth": {"chemical_potentials_from_elements_at_0_K_eV": {"N": -2.82}, "in_equilibrium_with": ["elemental B"], "adds_to_formation_energy_eV": 1.79}, "unpaired_electrons": {"+1": 2, "0": 1, "-1": 0, "-3": 0}}, "structure": {"cell": {"a": 2.501, "c": 6.526}, "sites": [["B", "2c", "1/3", "2/3", 0.25], ["N", "2d", "1/3", "2/3", 0.75]], "relaxed_in": "r²SCAN+rVV10", "starting_structure": "a measured one from the Crystallography Open Database"}, "ground_state": {"method": "r²SCAN+rVV10", "program": "our DFT code", "energy_above_hull_meV_per_atom": 0, "magnetic_order": "none"}, "notes_on_the_results": {"notes": ["Aligned by the mean electrostatic potential, HSE06's valence-band top lies 0.54 eV below r²SCAN+rVV10's, and its conduction-band bottom 0.23 eV above r²SCAN+rVV10's, whose gap is 4.76 eV with the supercell's settings. Unless it is said below, a deep level stays put while those edges move, so its depth changes by that edge's shift.", "With r²SCAN+rVV10, VASP also relaxed the states that are stable or nearly so in a larger supercell, of 200 atoms whose images lie 12.5 Å apart, and corrected them likewise. That changed their energies by +0.02 eV at +1, −0.04 eV at 0, −0.01 eV at −1, −0.10 eV at −2, −0.05 eV at −2 with the hole trapped and −0.30 eV at −3. The results include those changes, while the structures, the relaxation that follows a capture and any other state's energy are the first cell's. Counting from the valence-band top, the first cell alone gave (+1/0) at 0.65 eV; (0/−1) at 2.08 eV; (−1/−3) at 3.72 eV. A still larger cell might move (−1/−3) by up to as much again, either way.", "The level (−1/−3) takes more than one electron at once (negative U), and there the charge −2 lies 0.27 eV higher with its hole self-trapped (and its self-interaction taken out).", "At a charge of −3, it has 4 B at 1.56 to 1.62 Å, and one N atom has moved 1.0 Å away from it. At a charge of −1, it has 3 B at 1.56 to 1.71 Å and 1 N at 1.60 Å. At a charge of 0, with one unpaired electron and 78% of the atoms' spin on one N, it has 1 B at 1.51 Å and 1 N at 1.53 Å. At a charge of +1, with two unpaired electrons and 60% of the atoms' spin on one N, it has 1 N at 1.44 Å and 1 B at 1.64 Å.", "From its element at 0 K, whatever else that would form, it costs 1.03 eV less.", "The following capture's numbers are only for information, and aren't settled, since one of its two states is never stable. At a charge of −2 the defect can capture an electron from the conduction-band bottom, which frees 2.22 eV. The atoms then move, by 0.8 amu^½ Å in mass-weighted distance, and give 1.06 eV to phonons, so the emission peaks at 1.16 eV. Of that relaxation, 0.16 eV is the correction for the cell's size, mostly for the ions' polarisation beyond it. The motion and its forces are only those within the cell. By the forces that set off that motion, the phonons' mean energy is 123 meV, and so the Huang–Rhys factor is 8.7. That makes the band 0.85 eV wide at half its height in the cold, and 0.86 eV at 300 K. The two states' parabolas cross 0.32 eV up, which is the classical barrier to capture without light. Any error in HSE06's gap passes into these energies. This capture is at the level (−2/−3), 3.30 eV above the valence-band top and 2.22 eV below the conduction-band bottom. That isn't among the levels above, since the state at a charge of −2 misses being stable by 0.27 eV where it comes nearest. In that state the hole traps itself. It is shared by two N, which close from 2.07 to 1.94 Å and hold 25% of its orbital each. Two other bonds of 1.56 Å, each between one B and one N, lengthen by 0.18 Å.", "With the Fermi level at the valence-band top, the formation energy is 12.08 eV at a charge of −2. By these runs that charge is never stable.", "N₂ is taken as no richer than at 1000 K and 1 bar, and all else is at 0 K. With the Fermi level less than 0.39 eV below the conduction-band bottom its energy is below zero, so it would form until it had pushed the Fermi level back.", "The size correction reaches 3.0 eV in the first supercell, so the energy at a charge of −3 is less sure. Each charge's spin was chosen in PBEsol, at a k-point that splits degenerate levels, so a higher one may be the true one. Only the nearest neighbours are listed, so longer bonds may be left out. HSE06 often makes so wide a gap too narrow, by a few tenths of an eV or, in the widest, by over 2 eV, so levels may lie further from one edge or both than is given, and one just inside the true gap may be missed. The edges' error also passes into the formation energies of charged states, and of those with a shallow or localised carrier."]}, "run_times": {"this_property": ["Our DFT code, r²SCAN single point, 2 runs (4 atoms): 3 s (324 k-points) and 7 s (1,350 k-points) on 4 vCPUs.", "Our DFT code, r²SCAN single point with band energies, 4 runs (4 atoms): from 2 s (720 k-points, bands at 4 k-points) to 4 s (324 k-points, bands at 140 k-points) on 4 vCPUs, summing to 12 s.", "Our DFT code, HSE06 single point with band energies (4 atoms, 192 k-points, bands at 6 k-points): 12 s on 16 vCPUs (AMD EPYC).", "Our DFT code, r²SCAN DFPT Γ-point phonons, permittivity and Born charges with their ground state (4 atoms, 324 k-points, 324-point k-mesh for the density and further k-points of its own for the field's response): 8 s on 4 vCPUs (Intel Xeon 6975P-C).", "pydefect, finite-size charge corrections, 27 runs: 2 to 5 s each on 4 vCPUs (Intel Xeon), summing to 65 s.", "Its runs, timed or not, include those on the perfect crystal, and any on an element, but not those behind its hull of competing phases."]}}